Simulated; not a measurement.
{"formula": "CsTl2PbCl5", "space_group": "Immm", "property": "Bader charges", "method": {"name": "r²SCAN+rVV10, with Bader's analysis of the density", "program": "our DFT code", "known_error": "In our tests on over 100 crystals, our DFT code's and VASP's mean charges of an element differed by 0.01 e in the median, and by about 0.3 e at most, in perchlorates, where our DFT code's match a calculation with all the electrons."}, "notes": ["A Bader charge is not an oxidation state: in a salt it's usually smaller, and in an alloy it also counts how the atoms share the space.", "Our own script averages the atoms' charges, and gives any maximum of the density on a bond between two like atoms of a non-metal or metalloid to those atoms.", "The values leave out spin–orbit coupling.", "The remaining notes are on the crystal's structure and ground state.", "Without spin–orbit coupling, the gap in r²SCAN+rVV10 of a halide of Tl or Pb is typically about 10% too narrow.", "With spin–orbit coupling a gap in r²SCAN+rVV10 is usually too narrow, so it needn't be nearer the real one than the gap without."], "structure": {"cell": {"a": 5.464, "b": 7.567, "c": 15.414}, "sites": [["Cs", "2a", 0, 0, 0], ["Tl", "4j", 0.5, 0, 0.2901], ["Pb", "2c", 0.5, 0.5, 0], ["Cl", "2d", 0.5, 0, 0.5], ["Cl", "8l", 0, 0.2551, 0.3637]], "relaxed_in": "r²SCAN+rVV10", "starting_structure": "a calculated one from the Alexandria database"}, "values": {"mean_charges_e": {"Cs": 0.9, "Tl": 0.75, "Pb": 1.29, "Cl": -0.74}, "mean_basin_volumes_Å3": {"Cs": 42.6, "Tl": 33.6, "Pb": 22.3, "Cl": 34.5}}, "ground_state": {"method": "r²SCAN+rVV10", "program": "our DFT code", "energy_above_hull_meV_per_atom": 73, "magnetic_order": "none"}, "notes_on_the_results": {"notes": ["The basins leave out 4% of the cell, where the density is under 0.001 electrons per bohr³."]}, "run_times": {"this_property": ["Our DFT code, r²SCAN+rVV10 single point with Bader charges (9 atoms, 135 k-points): 27 s on 4 vCPUs (Intel Xeon)."]}}